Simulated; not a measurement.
{"formula": "TiPd3", "space_group": "P6_3/mmc", "property": "relaxed structure and ground state", "method": {"name": "RPBE", "program": "dft", "in_general": "The crystal is relaxed with density functional theory in a plane-wave PAW code, using RPBE, a GGA functional, with spin. DFT starts from a learned potential's guess (PET-MAD or PET-OMat) where that lies near the starting structure, and from the starting structure too where the guess goes far. A few collinear magnetic orders are tried wherever a moment survives, and the relaxation keeps the starting symmetry unless such an order lowers it. All this is at 0 K, for perfectly ordered crystals, without zero-point energy, spin–orbit coupling, a Hubbard U or long-range dispersion forces."}, "values": {"volume_Å3_per_atom": 15.5, "density_g_per_cm3": 9.84, "formation_energy_eV_per_atom": -0.629, "band_gap_eV": 0.0, "magnetic_order": "none"}, "structure": {"cell": {"a": 5.597, "c": 9.14}, "sites": [["Ti", "2a", 0, 0, 0], ["Ti", "2c", "1/3", "2/3", 0.25], ["Pd", "6g", 0.5, 0, 0], ["Pd", "6h", 0.8338, 0.6676, 0.25]], "relaxed_in": "RPBE", "starting_structure": "a calculated one from the Materials Project", "before_relaxation": {"space_group": "P6_3/mmc", "cell": {"a": 5.514, "c": 8.99}, "sites": [["Ti", "2a", 0, 0, 0], ["Ti", "2c", "1/3", "2/3", 0.25], ["Pd", "6g", 0.5, 0, 0], ["Pd", "6h", 0.8335, 0.667, 0.25]]}}, "notes_on_the_results": {"notes": ["Relaxed TiPd₃: space group P6_3/mmc, 16 atoms in the primitive cell, 15.50 Å³ per atom, 9.84 g/cm³", "Neighbours: Ti1 has 12 Pd at 2.80 Å [cuboctahedron]. Ti2 has 12 Pd at 2.80 Å [anticuboctahedron]. Pd1 has 8 Pd at 2.80 Å and 4 Ti at 2.80 Å [cuboctahedron]. Pd2 has 8 Pd (2 at 2.79, 4 at 2.80 and 2 at 2.81 Å) and 4 Ti at 2.80 Å [anticuboctahedron]. The shortest Ti–Ti distance is 3.96 Å.", "Formation energy: −0.629 eV per atom, from hcp Ti (space group P6_3/mmc) and fcc Pd (space group Fm-3m, ferromagnetic in RPBE, unlike the real metal).", "Magnetism: no moments. No lower state came from starting with parallel spins.", "Band gap (RPBE): none, so it is a metal. The density of states at the Fermi level, averaged over about 0.1 eV, is 0.35 per eV per atom."]}, "run_times": {"this_calculation": ["RPBE single point, 5 runs (16 atoms): from 7 s (196 k-points, light settings) to 16 s (486 k-points) on 4 vCPUs (AMD EPYC), summing to 60 s.", "RPBE relaxation (16 atoms, 245 k-points, 6 steps): 11 s on 16 vCPUs (Intel Xeon).", "RPBE single point with band energies (16 atoms, 245 k-points, bands at 95 k-points): 8 s on 16 vCPUs (AMD EPYC).", "Together these used 9.1 vCPU-minutes."]}}